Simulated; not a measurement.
{"formula": "Sr2GaGeN", "space_group": "P2_1/m", "property": "infrared spectrum", "method": {"name": "r²SCAN, from the harmonic vibrations at Γ and the Born charges", "program": "dft", "known_error": "In our tests of r²SCAN on 200 measured infrared and Raman lines of 41 crystals, half of the frequencies were within 1.6% and nine in ten within 7%, soft ones worst, but no intensity was compared with a measurement."}, "notes": ["By symmetry, the optical modes are 10Ag + 5Bg, seen in Raman spectra alone; and 4Au + 8Bu, seen in infrared spectra alone.", "The lines are at their harmonic, transverse frequencies. Stability away from Γ wasn't calculated. Intensities are areas, averaged over directions and for a mole of the formula as it's written. A relative one has the largest as 100, and is null where symmetry forbids the line. Brackets give the direction of the field that is absorbed. Only the main shares of the kinetic energy are given. A line with no motion named may still stretch bonds."], "caution": "Some of these results are doubtful; see the notes after them.", "values": {"infrared_active_lines": 12, "strongest_line_cm-1": null}, "structure": {"cell": {"a": 6.915, "b": 4.065, "c": 8.772, "beta": 108.63}, "sites": [["Sr", "2e", 0.1871, 0.25, 0.3776], ["Sr", "2e", 0.2016, 0.25, 0.9661], ["Ga", "2e", 0.5351, 0.25, 0.7533], ["Ge", "2e", 0.6747, 0.25, 0.2987], ["N", "2e", 0.8224, 0.25, 0.8293]], "relaxed_in": "r²SCAN", "starting_structure": "a calculated one from the Materials Project"}, "ground_state": {"method": "r²SCAN", "program": "dft", "energy_above_hull_meV_per_atom": 0, "magnetic_order": "none"}, "notes_on_the_results": {"notes": ["In r²SCAN the gap is only 0.22 eV, under the 0.3 eV that we ask of an infrared spectrum. So the spectrum's numbers are only as calculated, and none but the number of lines counts as a value.", "The Born charges, as means over directions and each element's atoms, are 2.40 for Sr, 1.91 for Ga, −3.03 for Ge and −3.68 for N.", "The remaining notes are on the crystal's structure and ground state.", "In r²SCAN, a gap as narrow as this crystal's is often half the real one, or less."]}, "run_times": {"this_property": ["r²SCAN DFPT Γ-point phonons, permittivity and Born charges with their ground state (10 atoms, 96 k-points, 672-point k-mesh for the density and further k-points of its own for the field's response): 3.1 min on 16 vCPUs (AMD EPYC)."]}}